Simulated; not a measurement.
{"formula": "C5H9Cl5MoNO2", "space_group": "P2_1", "property": "refractive index and optical absorption", "method": {"name": "r²SCAN+rVV10 by independent particles, moved to HSE06's gap, without excitons, local fields, phonons or spin–orbit coupling", "program": "dft", "known_error": "We have no test on magnets, and in our tests on 54 other crystals with direct gaps over 1.2 eV, it missed the refractive index measured below the gap by 3% on average."}, "notes": ["In a magnet one shift for all transitions is crude, and those within an ion's own shell, which colour many such crystals, are missing.", "The onsets share the error of HSE06's gap. In our one test on a magnet of a 4d or 5d metal HSE06's gap was about 2 eV wider than the measured one, and in 44 magnetic insulators of 3d metals it missed by 0.7 eV on average.", "Coordinates of k are in the reciprocal axes of the conventional cell.", "The remaining notes are on the crystal's structure and ground state.", "Without a U, the gap in r²SCAN+rVV10 of a compound with moments on an open d shell can be several times too narrow.", "r²SCAN+rVV10 can choose the wrong magnetic order, or give one to a crystal that really has none."], "caution": "Some of these results are doubtful; see the notes after them.", "values": {"refractive_index_at_long_wavelengths": 1.77, "electronic_permittivity": 3.13, "refractive_index_at_589_nm": 1.8, "refractive_index_at_589_nm_by_polarisation": {"along b": 1.77, "at 36° from c": 1.79, "at 42° from a": 1.85}, "birefringence_at_long_wavelengths": 0.077, "birefringence_at_589_nm": 0.087, "abbe_number": 32, "onset_of_direct_absorption_at_1_per_μm_eV": 4.44, "onset_above_band_gap_eV": 1.44, "onset_of_direct_absorption_at_10_per_μm_eV": 4.79, "direct_absorption_at_589_nm_per_μm": 0, "efficiency_of_an_ideal_solar_cell_0.5_μm_thick_by_direct_absorption_percent": 0.2}, "structure": {"cell": {"a": 7.994, "b": 6.532, "c": 11.443, "beta": 96.25}, "sites": [["N", "2a", 0.1427, 0.0051, 0.2106], ["H", "2a", 0.0391, 0.8751, 0.6475], ["H", "2a", 0.049, 0.298, 0.1606], ["H", "2a", 0.0664, 0.6129, 0.6161], ["H", "2a", 0.0853, 0.8644, 0.1987], ["H", "2a", 0.1085, 0.6071, 0.8304], ["H", "2a", 0.2146, 0.0245, 0.142], ["H", "2a", 0.2176, 0.1918, 0.4831], ["H", "2a", 0.2667, 0.3353, 0.3604], ["H", "2a", 0.3849, 0.0113, 0.3103], ["Mo", "2a", 0.3825, 0.0802, 0.8563], ["C", "2a", 0.009, 0.1696, 0.2114], ["C", "2a", 0.01, 0.222, 0.3407], ["C", "2a", 0.1955, 0.2045, 0.3878], ["C", "2a", 0.2162, 0.8246, 0.3968], ["C", "2a", 0.2529, 0.011, 0.3262], ["O", "2a", 0.0949, 0.7187, 0.3805], ["O", "2a", 0.3223, 0.8577, 0.7979], ["Cl", "2a", 0.1294, 0.1899, 0.9296], ["Cl", "2a", 0.3239, 0.3108, 0.7009], ["Cl", "2a", 0.3311, 0.5714, 0.1784], ["Cl", "2a", 0.3705, 0.7875, 0.5178], ["Cl", "2a", 0.478, 1.0057, 0.0559]], "relaxed_in": "r²SCAN+rVV10", "starting_structure": "a measured one from the Crystallography Open Database"}, "ground_state": {"method": "r²SCAN+rVV10", "program": "dft", "energy_above_hull_meV_per_atom": 144, "magnetic_order": "ferromagnetic", "kind_of_order_is_decided_in_this_method": false}, "notes_on_the_results": {"notes": ["Every transition is moved up by 1.31 eV, which makes the least direct gap 3.40 eV, as in HSE06. The band gap in HSE06 is 3.00 eV, and without a phonon or the flip of a spin nothing is absorbed between the two.", "The transition across r²SCAN+rVV10's least direct gap, at the zone-boundary point k = (0.5, 0, −0.5), is forbidden or nearly so: its Kane energy 2|p|²/m is under 0.01 eV. The first transition at that point whose mean Kane energy is 1 eV or more lies 2.30 eV higher.", "Direct absorption that is under 1 per μm, but can still matter in a thick piece, begins at the least direct gap of 3.40 eV.", "Some polarisation reaches 1 per μm at 3.44 eV, but from 3.45 to 4.43 eV none does, and only at 4.44 eV do they all. The first polarisation lies at 19° from a and the last at 23° from c, 80° apart. In between, the strongest absorption falls back to 0.00 per μm, at 3.84 eV.", "Up to 10 eV, the mean ε₂, smoothed, has peaks of 1.6 at 5.7 eV, 1.9 at 6.7 eV and 3.9 at 8.1 eV.", "Sunlight (AM1.5G) offers 1.9 mA/cm² above the band gap of 3.00 eV, of which a film 500 nm thick on a mirror, with no reflection at its front, absorbs 0.1 by direct transitions. With only the radiative loss of a perfect absorber with that gap, a film's efficiency would be 0.2%.", "A weaker band lies below the main absorption, and the onset at 1 per μm may be either's.", "The remaining notes are on the crystal's structure and ground state.", "The magnetic order is undecided, since the lowest states are too close to rank with confidence."]}, "run_times": {"this_property": ["HSE06 single point with band energies (46 atoms, 18 k-points, bands at 8 k-points, spin-polarised): 2.2 min on 32 vCPUs (AMD EPYC).", "r²SCAN+rVV10 single point with independent-particle optics, 2 runs (46 atoms, 72 k-points, spin-polarised): 1.9 min (1 k-point for the optics, 74 empty bands) and 31 min (140 empty bands) on 16 vCPUs (AMD EPYC).", "Together these used 9.8 vCPU-hours."]}}